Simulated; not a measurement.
{"property": "core-level binding energies and their shifts (XPS)", "surface": "amorphous Al₂O₃ with 7.2 OH per nm²", "species": "The face's own top atoms, with nothing added.", "structure_from": "r²SCAN+rVV10 in our DFT code relaxed it.", "series": ["Core levels of hydroxylated amorphous oxides, changing the oxide", "Core levels of hydroxylated Al₂O₃, changing its form and face", "Core levels of amorphous Al₂O₃, changing how the surface is ended"], "slab": "The slab was cut from a glass that the learned potential PET-MAD-S 1.6 quenched from the melt, and that r²SCAN+rVV10 relaxed to zero stress. Its lower part is held, and carries three split water molecules. That potential placed the water, and annealed the slab, and r²SCAN+rVV10 then chose among several forms. Here its cell has 36 Al, 61 O and 14 H in all, on 1.11 nm². This is one patch of 1.1 nm² of one glass, whose sites differ from each other and from other patches'. The clean face is metastable, as a rearranged form of a slab of 111 atoms lies about 1.0 eV lower in r²SCAN+rVV10.", "definition": "A binding energy is the energy that takes one electron out of that atom's core shell, with the other electrons relaxed and the nuclei held, as in the main line of an X-ray photoelectron spectrum (XPS). It counts from the clean face's vacuum level, with the substrate's own lines held where they are on the clean face, as spectra are aligned in practice. A measured spectrum counts from the sample's Fermi level, and so lies several eV lower, so it's the distances between the lines here, the substrate's included, that compare with one. A shift is this line less the other, so that a positive one is a higher binding energy. Its initial-state part is the change in the depth of the shell's Kohn–Sham level without a hole, and its final-state part is the rest, which is negative where the hole is better screened. Satellites, multiplets and vibrations are left out.", "method": "Plane-wave PAW DFT in VASP 6.6.1, in r²SCAN, HSE06 and PBEsol, all on that one structure, with a cutoff of 450 eV, real-space projectors, Gaussian smearing of 0.05 eV, the Γ point, and the Coulomb kernel cut off across the vacuum. The PAW files are Al_GW, O and H. Each energy is the difference of two self-consistent total energies, with and without the hole (ΔSCF). The hole is spherical and has no spin, and the rest of the core is frozen. The runs have no spin. The electron leaves the slab. Our own classical correction turns the thin slab, with a hole in every cell, into a thick solid with one hole. It treats the hole as a charge in a layered dielectric (after Komsa and Pasquarello, Phys. Rev. Lett. 110, 095505, 2013), whose permittivity is the slab's own answer to a field in r²SCAN. With a hole the bands' fillings are held, with few or no empty bands, so VASP's warnings of too few bands and of their order are expected. The energy is minimised until a step gains under 3 meV, or for at most 16 steps (twice, if those still gain over 30), in PBEsol from the ground state's orbitals, and then in each other functional from the last one's. That aims at the state which grows out of the ground state, though where the hole pulls an empty level down, electrons can drift into it. Charges are Bader's, from critic2, and count the hole's own. They're only a rough guide to a shift, since a hole makes its atom's basin swell, and the border between two atoms of one element moves easily. A bond here is a distance within about 0.4 Å of the sum of two covalent radii.", "scale": "The calculation gives only differences, so each functional is made to match one measured line of each element, which no shift depends on: O 1s at 539.9 eV in H2O gas (as given by Ozaki et al., 2016); Al 2p3/2 at 72.7 eV from the Fermi level in aluminium (as given by Preobrajenski et al., 2021), with HSE06 made to match r²SCAN on AlCl3 gas instead. ", "known_errors": "Our lab check was on OH, water and small molecules on oxides, half of them on TiO₂. r²SCAN missed 14 measured shifts between two lines of one element in one sample by 0.30 eV on average, or 11% of their mean size (HSE06 by 0.31 eV and PBEsol by 0.29 eV), and by 1.1 at most, and had the right sign in 14 of the 14 of 0.2 eV or more. It missed 4 distances between lines of unlike elements by 0.34 eV on average, or 0.16% (HSE06 by 0.26 eV and PBEsol by 0.53 eV), and by 0.5 at most. That met our own marks. The scale of Al is set in a metallic crystal, and carries over to other materials less well. On such scales r²SCAN's binding energies of gases were off from measurements by -0.1 to +0.1 eV for Sn, -1.2 to -0.3 eV for Ti, -1.1 to -0.3 eV for Cr, +0.3 to +0.4 eV for Fe and +0.2 to +0.9 eV for Co (at most 0.3%), and no other element was tested. A distance between such a line and another element's has that error too, and shifts between like compounds should be surer. On the molecules by which we chose the PAW files, r²SCAN's shifts differed on average from those of all-electron PySCF, whose whole core relaxes, by 0.03 eV for O (2%; 8 molecules; 0.05 eV in the final-state part alone) and 0.15 eV for Al (6%; 6 molecules; 0.09 eV in the final-state part alone). In tests on a few insulators and semiconductors, a line moved by 0.03 eV on average and 0.16 at most with the holes twice as far apart, at the same coverage (21 holes, in PBEsol); by 0.03 eV on average and 0.10 at most with a thicker slab (9 holes, in PBEsol); by 0.01 eV on average and 0.08 at most with a finer k-mesh (15 holes, in PBEsol); by 0.03 eV on average and 0.13 at most with a cutoff of 600 eV and exact projectors (9 holes, in r²SCAN). Between our thin slabs of one compound, the distance of the substrate's own lines from each other varies by up to about 0.4 eV (0.7 in SrTiO₃). A line also depends on its structure: bonds 0.02 Å shorter moved one molecule's Hf 4f by 0.22 eV.", "substrate": {"about": "Its own lines are of a hole on one atom near the clean slab's middle, which is only 5 Å under its outermost atoms, moved by their initial-state shifts to the mean of that element's atoms there.", "binding_energy_eV": {"Al 2p3/2": {"r²SCAN": 79.2, "HSE06": 79.16, "PBEsol": 78.93}, "O 1s": {"r²SCAN": 536.03, "HSE06": 535.99, "PBEsol": 536.04}}, "standard_deviation_of_those_atoms'_levels_in_r²SCAN_eV": {"Al": 0.38, "O": 0.44}, "electronic_permittivity_in_the_slab's_middle_in_r²SCAN": 2.8}, "lines": [{"line": "O 1s", "atom": "O1", "which_is": "O bonded to H and 2 Al", "atoms_like_it_with_itself": 1, "bond_lengths_ang": {"H": [0.98], "Al": [1.85, 1.87]}, "hydrogen_bonds": ["donated to O, 1.89 Å from the H"], "height_over_the_clean_face's_outermost_heavy_atom_ang": -1.3, "binding_energy_eV": {"r²SCAN": 537.32, "HSE06": 537.3, "PBEsol": 537.29}, "shifts": [{"from": "the substrate's own line", "eV": {"r²SCAN": 1.29, "HSE06": 1.31, "PBEsol": 1.25}, "initial-state_part_in_r²SCAN_eV": 0.54, "final-state_part_in_r²SCAN_eV": 0.75}], "in_r²SCAN": {"bader_charge_without_and_with_the_hole_e": [-1.51, -0.91], "correction_for_the_hole's_images_already_included_eV": 2.71}}, {"line": "O 1s", "atom": "O2", "which_is": "O bonded to H and 2 Al", "atoms_like_it_with_itself": 3, "bond_lengths_ang": {"H": [0.97], "Al": [1.89, 1.95]}, "height_over_the_clean_face's_outermost_heavy_atom_ang": -2.4, "binding_energy_eV": {"r²SCAN": 537.54, "HSE06": 537.49, "PBEsol": 537.48}, "shifts": [{"from": "the substrate's own line", "eV": {"r²SCAN": 1.5, "HSE06": 1.5, "PBEsol": 1.44}, "initial-state_part_in_r²SCAN_eV": 0.94, "final-state_part_in_r²SCAN_eV": 0.56}], "in_r²SCAN": {"bader_charge_without_and_with_the_hole_e": [-1.52, -0.93], "range_of_the_like_atoms'_initial-state_shifts_from_this_one_eV": [-0.04, 0.25], "correction_for_the_hole's_images_already_included_eV": 2.63}}, {"line": "Al 2p3/2", "atom": "Al3", "which_is": "Al bonded to 5 O", "atoms_like_it_with_itself": 1, "bond_lengths_ang": {"O": [1.71, 1.78, 1.86, 1.9, 2.17]}, "height_over_the_clean_face's_outermost_heavy_atom_ang": -1.4, "binding_energy_eV": {"r²SCAN": 79.4, "HSE06": 79.37, "PBEsol": 79.15}, "shifts": [{"from": "the substrate's own line", "eV": {"r²SCAN": 0.2, "HSE06": 0.22, "PBEsol": 0.21}, "initial-state_part_in_r²SCAN_eV": -0.23, "final-state_part_in_r²SCAN_eV": 0.43}], "in_r²SCAN": {"bader_charge_without_and_with_the_hole_e": [2.5, 2.95], "correction_for_the_hole's_images_already_included_eV": 2.75}}, {"line": "Al 2p3/2", "atom": "Al4", "which_is": "Al bonded to 5 O", "atoms_like_it_with_itself": 3, "bond_lengths_ang": {"O": [1.76, 1.8, 1.82, 1.89, 2.16]}, "height_over_the_clean_face's_outermost_heavy_atom_ang": -3.2, "binding_energy_eV": {"r²SCAN": 79.84, "HSE06": 79.81, "PBEsol": 79.57}, "shifts": [{"from": "the substrate's own line", "eV": {"r²SCAN": 0.64, "HSE06": 0.65, "PBEsol": 0.64}, "initial-state_part_in_r²SCAN_eV": 0.46, "final-state_part_in_r²SCAN_eV": 0.18}], "in_r²SCAN": {"bader_charge_without_and_with_the_hole_e": [2.49, 2.94], "range_of_the_like_atoms'_initial-state_shifts_from_this_one_eV": [-0.02, 0.15], "correction_for_the_hole's_images_already_included_eV": 2.55}}, {"line": "O 1s", "atom": "O5", "which_is": "O bonded to H and Al", "atoms_like_it_with_itself": 2, "bond_lengths_ang": {"H": [0.95], "Al": [1.71]}, "height_over_the_clean_face's_outermost_heavy_atom_ang": 0.0, "binding_energy_eV": {"r²SCAN": 536.31, "HSE06": 536.29, "PBEsol": 536.3}, "shifts": [{"from": "the substrate's own line", "eV": {"r²SCAN": 0.28, "HSE06": 0.3, "PBEsol": 0.26}, "initial-state_part_in_r²SCAN_eV": -0.87, "final-state_part_in_r²SCAN_eV": 1.15}], "in_r²SCAN": {"bader_charge_without_and_with_the_hole_e": [-1.46, -0.82], "range_of_the_like_atoms'_initial-state_shifts_from_this_one_eV": [0.0, 0.13], "correction_for_the_hole's_images_already_included_eV": 2.96}}, {"line": "O 1s", "atom": "O6", "which_is": "O bonded to H and Al", "atoms_like_it_with_itself": 1, "bond_lengths_ang": {"H": [0.96], "Al": [1.74]}, "hydrogen_bonds": ["accepted from O, 1.89 Å from the H"], "height_over_the_clean_face's_outermost_heavy_atom_ang": -0.5, "binding_energy_eV": {"r²SCAN": 537.19, "HSE06": 537.15, "PBEsol": 537.18}, "shifts": [{"from": "the substrate's own line", "eV": {"r²SCAN": 1.16, "HSE06": 1.16, "PBEsol": 1.14}, "initial-state_part_in_r²SCAN_eV": 0.16, "final-state_part_in_r²SCAN_eV": 1.0}], "in_r²SCAN": {"bader_charge_without_and_with_the_hole_e": [-1.44, -0.81], "correction_for_the_hole's_images_already_included_eV": 2.87}}, {"line": "O 1s", "atom": "O7", "which_is": "O bonded to H and 3 Al", "atoms_like_it_with_itself": 1, "bond_lengths_ang": {"H": [1.05], "Al": [1.82, 1.83, 2.17]}, "hydrogen_bonds": ["donated to O, 1.47 Å from the H"], "height_over_the_clean_face's_outermost_heavy_atom_ang": -2.9, "binding_energy_eV": {"r²SCAN": 537.35, "HSE06": 537.32, "PBEsol": 537.32}, "shifts": [{"from": "the substrate's own line", "eV": {"r²SCAN": 1.32, "HSE06": 1.33, "PBEsol": 1.28}, "initial-state_part_in_r²SCAN_eV": 0.96, "final-state_part_in_r²SCAN_eV": 0.36}], "in_r²SCAN": {"bader_charge_without_and_with_the_hole_e": [-1.59, -0.94], "correction_for_the_hole's_images_already_included_eV": 2.59}}, {"line": "Al 2p3/2", "atom": "Al8", "which_is": "Al bonded to 6 O", "atoms_like_it_with_itself": 1, "bond_lengths_ang": {"O": [1.8, 1.86, 1.87, 1.96, 1.99, 2.01]}, "height_over_the_clean_face's_outermost_heavy_atom_ang": -2.8, "binding_energy_eV": {"r²SCAN": 79.67, "HSE06": 79.62, "PBEsol": 79.37}, "shifts": [{"from": "the substrate's own line", "eV": {"r²SCAN": 0.47, "HSE06": 0.46, "PBEsol": 0.43}, "initial-state_part_in_r²SCAN_eV": 0.35, "final-state_part_in_r²SCAN_eV": 0.12}], "in_r²SCAN": {"bader_charge_without_and_with_the_hole_e": [2.51, 2.97], "correction_for_the_hole's_images_already_included_eV": 2.58}}, {"line": "O 1s", "atom": "O9", "which_is": "O bonded to 3 Al", "atoms_like_it_with_itself": 3, "bond_lengths_ang": {"Al": [1.74, 1.8, 1.84]}, "height_over_the_clean_face's_outermost_heavy_atom_ang": -2.8, "binding_energy_eV": {"r²SCAN": 535.97, "HSE06": 535.93, "PBEsol": 536.01}, "shifts": [{"from": "the substrate's own line", "eV": {"r²SCAN": -0.06, "HSE06": -0.06, "PBEsol": -0.03}, "initial-state_part_in_r²SCAN_eV": -0.41, "final-state_part_in_r²SCAN_eV": 0.35}], "in_r²SCAN": {"bader_charge_without_and_with_the_hole_e": [-1.65, -0.92], "range_of_the_like_atoms'_initial-state_shifts_from_this_one_eV": [-0.07, 0.23], "correction_for_the_hole's_images_already_included_eV": 2.57}}, {"line": "O 1s", "atom": "O10", "which_is": "O bonded to 3 Al", "atoms_like_it_with_itself": 6, "bond_lengths_ang": {"Al": [1.76, 1.84, 1.85]}, "height_over_the_clean_face's_outermost_heavy_atom_ang": -2.8, "binding_energy_eV": {"r²SCAN": 536.76, "HSE06": 536.73, "PBEsol": 536.76}, "shifts": [{"from": "the substrate's own line", "eV": {"r²SCAN": 0.73, "HSE06": 0.74, "PBEsol": 0.72}, "initial-state_part_in_r²SCAN_eV": 0.48, "final-state_part_in_r²SCAN_eV": 0.25}], "in_r²SCAN": {"bader_charge_without_and_with_the_hole_e": [-1.66, -0.93], "range_of_the_like_atoms'_initial-state_shifts_from_this_one_eV": [-0.24, 0.22], "correction_for_the_hole's_images_already_included_eV": 2.57}}, {"line": "Al 2p3/2", "atom": "Al11", "which_is": "Al bonded to 4 O", "atoms_like_it_with_itself": 4, "bond_lengths_ang": {"O": [1.72, 1.76, 1.78, 1.8]}, "height_over_the_clean_face's_outermost_heavy_atom_ang": -3.0, "binding_energy_eV": {"r²SCAN": 79.31, "HSE06": 79.28, "PBEsol": 79.1}, "shifts": [{"from": "the substrate's own line", "eV": {"r²SCAN": 0.11, "HSE06": 0.12, "PBEsol": 0.16}, "initial-state_part_in_r²SCAN_eV": -0.15, "final-state_part_in_r²SCAN_eV": 0.26}], "in_r²SCAN": {"bader_charge_without_and_with_the_hole_e": [2.47, 2.95], "range_of_the_like_atoms'_initial-state_shifts_from_this_one_eV": [-0.19, 0.45], "correction_for_the_hole's_images_already_included_eV": 2.56}}, {"line": "O 1s", "atom": "O12", "which_is": "O bonded to 2 Al", "atoms_like_it_with_itself": 1, "bond_lengths_ang": {"Al": [1.73, 1.74]}, "hydrogen_bonds": ["accepted from O, 1.47 Å from the H"], "height_over_the_clean_face's_outermost_heavy_atom_ang": -2.5, "binding_energy_eV": {"r²SCAN": 535.84, "HSE06": 535.78, "PBEsol": 535.89}, "shifts": [{"from": "the substrate's own line", "eV": {"r²SCAN": -0.19, "HSE06": -0.21, "PBEsol": -0.15}, "initial-state_part_in_r²SCAN_eV": -0.37, "final-state_part_in_r²SCAN_eV": 0.18}], "in_r²SCAN": {"bader_charge_without_and_with_the_hole_e": [-1.59, -0.88], "correction_for_the_hole's_images_already_included_eV": 2.59}}], "agreement_of_the_functionals": {"shifts_whose_sign_they_agree_on": 11, "shifts_whose_sign_they_disagree_on": 0, "other_shifts_within_0.1_eV_of_zero_in_one_or_more": 1, "their_mean_span": "0.04 eV, or 6% of the shifts' mean size"}, "structure": {"about": "In Å, with z along the outward normal. The atoms with lines are numbered, and the slab's nearest atoms follow.", "cell_ang": [[10.363, 0.0, 0.0], [-0.074, 10.699, 0.0], [0.0, 0.0, 22.0]], "atoms": ["O1 0.00 0.00 0.00", "O2 5.46 -7.45 -1.04", "Al3 0.32 -4.23 -0.08", "Al4 6.85 -6.51 -1.90", "O5 1.26 -4.28 1.35", "O6 -0.29 -8.02 0.85", "O7 1.81 -3.83 -1.60", "Al8 1.10 0.30 -1.48", "O9 2.06 -1.23 -1.41", "O10 6.58 -4.83 -1.44", "Al11 -3.73 -0.60 -1.62", "O12 4.13 -3.00 -1.14", "H 1.83 -3.55 1.60", "H 0.20 -7.77 1.63", "H 5.47 -7.37 -0.06", "H -0.28 0.84 0.41", "H 2.76 -3.49 -1.28", "O -3.62 -0.77 -3.32", "Al 3.78 -1.39 -1.63", "Al 5.00 -4.15 -2.11", "Al -0.74 -6.79 -0.29", "O -2.36 0.41 -1.14", "O -5.36 -0.17 -1.06", "O -0.20 -2.60 -0.60", "O -2.81 -2.02 -1.02", "O 8.20 -7.45 -1.16", "Al 1.91 -5.53 -2.23", "O 5.97 -6.90 -3.44", "Al 0.82 -2.38 -2.13", "Al 7.52 -3.41 -2.16", "Al -1.21 -1.11 -0.85", "O 0.54 -5.82 -1.02", "O 2.49 1.30 -0.77", "O -1.25 -5.18 0.42", "Al 4.43 -9.10 -1.01", "O 1.78 0.68 -3.28"]}, "run_times": ["the ground state of a slab in VASP, in PBEsol and then r²SCAN and then HSE06, with its answer to a field (111 atoms): 1,124 s on 16 vCPUs (AMD EPYC).", "a core hole of a slab in VASP, in PBEsol and then r²SCAN and then HSE06, 14 runs (111 atoms): 312 to 749 s each on 16 vCPUs (AMD EPYC, Intel Xeon)."]}